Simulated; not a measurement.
{"formula": "MgZnSn2As4", "space_group": "I-4", "property": "band gap under pressure", "method": {"name": "r²SCAN+rVV10, from cells of slightly less and more volume with the shape and atoms relaxed, at 0 K", "program": "dft", "known_error": "In our tests of r²SCAN on nine mostly stiff crystals without moments, the gap's dE/d ln V was on average 1.0 eV from the measured one and its dE/dP 7 meV per GPa, though a soft crystal's error per GPa can be many times that."}, "notes": ["The slopes leave out spin–orbit coupling, which can change them."], "caution": "The crystal's structure or ground state is in some doubt; see the notes after the results.", "structure": {"cell": {"a": 5.942, "c": 11.85}, "sites": [["Mg", "2a", 0, 0, 0], ["Zn", "2c", 0, 0.5, 0.25], ["Sn", "2b", 0, 0, 0.5], ["Sn", "2d", 0, 0.5, 0.75], ["As", "8g", 0.2375, 0.2592, 0.1288]], "relaxed_in": "r²SCAN+rVV10", "starting_structure": "a calculated one from the Open Quantum Materials Database"}, "values": {"gap_slope_with_pressure_meV_per_GPa": 78.0, "gap_slope_with_log_volume_eV": -4.65, "least_direct_gap_slope_with_log_volume_eV": -4.65, "hydrostatic_bulk_modulus_GPa": 59.6}, "ground_state": {"method": "r²SCAN+rVV10", "program": "dft", "energy_above_hull_meV_per_atom": 8, "band_gap_eV": 0.63, "band_gap_with_spin_orbit_eV": 0.55, "magnetic_order": "none"}, "notes_on_the_results": {"notes": ["With 2% less and more volume (steps of 0.02 in ln V), and the shape and atoms relaxed, the pressure changes by +1.24 and −1.14 GPa, which is a bulk modulus of 59.6 GPa. Each 1% of volume changes a by 0.35% and c by 0.31%.", "The r²SCAN+rVV10 gap changes by +93 meV when squeezed and by −92 meV when stretched, so dE/d ln V is −4.65 eV and dE/dP is 78.0 meV per GPa.", "The gap stays direct, so the least direct gap has nearly the same slope.", "The remaining notes are on the crystal's structure and ground state.", "At its size, the gap in r²SCAN+rVV10 is typically 20 to 40% too narrow, by our tests, and can be under half the real one."]}, "run_times": {"this_property": ["r²SCAN+rVV10 relaxation in a fixed cell, 5 runs (8 atoms, 200 k-points): from 9 s (1 step) to 64 s (3 steps) on 16 vCPUs, summing to 2.4 min.", "r²SCAN+rVV10 single point with band energies, 3 runs (8 atoms, 128 k-points, bands at 44 k-points): 20 to 33 s each on 4 vCPUs (AMD EPYC), summing to 86 s.", "Together these used 44 vCPU-minutes."]}}